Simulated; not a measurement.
{"formula": "Li2ScIO6", "space_group": "R3", "property": "point defect", "of": {"defect": "interstitial H"}, "method": {"name": "DD-RSH-CAM supercell at one k-point, with the atoms held where r²SCAN left them after a search in PBEsol, and corrected for its size", "program": "VASP 6.6.1, with our DFT code for the band gap and the permittivities, and pydefect 0.10.1 for the correction"}, "notes": ["Charges from +1 to −1 were calculated, in a supercell of 80 atoms whose images lie 10.2 Å apart. There, at one mean-value k-point, away from Γ, VASP relaxed twelve defect structures with PBEsol, and then, with r²SCAN, the best at each charge that the defect held. A relaxation stops, often at its first step in the second functional, once it is predicted to gain under 4 meV more in the first or 8 meV in the second, and that gain is counted. One that runs out of steps may have up to 50 meV left. The size correction (after Kumagai and Oba) uses a static permittivity of 13.2 to 19.9 by axis.", "VASP then ran DD-RSH-CAM on three of the defect's structures and on the perfect cell, with the atoms held. Those are the states that were stable in r²SCAN or might become so, and the hybrid hasn't tested any other charge. The valence-band top is the perfect cell's highest level, moved by r²SCAN's step from its k-point to the true top, and the gap of 6.5 eV is DD-RSH-CAM's by our DFT code. These values leave out spin–orbit coupling, which hardly changes the ground state's gap. DD-RSH-CAM's share of exact exchange falls from 100% at short range to 26% at long range, which is the inverse of the crystal's electronic permittivity, and is half way between at 0.3 Å.", "Only its likeliest places were calculated, so a lower one may have been missed. Only the nearest neighbours are listed, so longer bonds may be left out.", "In our tests on nine oxides of Zn, Cd or main-group metals, DD-RSH-CAM's gap was always wider than the measured one, by 0.7 eV on average. So this gap may be too wide, and levels may lie nearer one edge or both than is given.", "The remaining notes are on the crystal's structure and ground state.", "The gap in r²SCAN is typically 20 to 30% too narrow, by our tests."], "caution": "Some of these results are doubtful; see the notes after them.", "structure": {"cell": {"a": 5.124, "c": 13.735}, "sites": [["Li", "3a", 0, 0, 0], ["Li", "3a", 0, 0, 0.4889], ["Sc", "3a", 0, 0, 0.2123], ["I", "3a", 0, 0, 0.706], ["O", "9b", 0.0116, 0.3794, 0.4465], ["O", "9b", 0.0502, 0.6836, 0.2892]], "relaxed_in": "r²SCAN", "starting_structure": "a calculated one from the Alexandria database"}, "values": {"host_band_gap_eV": 6.52, "stable_charges": [1, -1], "transition_levels": [{"charges": "+1/-1", "above_valence_band_eV": 4.62, "below_conduction_band_eV": 1.9}]}, "ground_state": {"method": "r²SCAN", "program": "our DFT code", "energy_above_hull_meV_per_atom": 0, "magnetic_order": "none"}, "notes_on_the_results": {"notes": ["As the Fermi level rises through the gap, the defect's charge goes from +1 to −1. (+1/−1) lies 4.62 eV above the valence-band top and 1.90 eV below the conduction-band bottom. It takes more than one electron at once (negative U), and there the charge 0 lies 0.23 eV higher.", "Counting from the valence-band top, the study from r²SCAN's energies, in HSE06's gap of 4.7 eV, has (+1/−1) at 3.31 eV. That puts (+1/−1) 1.35 eV below HSE06's conduction-band bottom.", "At a charge of +1, it has 1 O at 1.02 Å. At a charge of −1, it has 1 O at 0.99 Å.", "At a charge of −1, DD-RSH-CAM leaves a force of 1.1 eV/Å, net of any in the perfect cell, on an atom, so that state might gain up to some tenths of an eV by relaxing."], "on_the_method": {"known_error": "This sort of defect wasn't checked systematically, but donors' levels deeper than 0.1 eV were 0.4 eV from measured ones on average, and anion vacancies' 0.2 eV."}}, "run_times": {"this_property": ["Our DFT code, r²SCAN DFPT permittivity and Born charges with their ground state (10 atoms, 98 k-points, further k-points of its own for the field's response): 5 s on 16 vCPUs (AMD EPYC).", "Our DFT code, RPA@r²SCAN dielectric matrix at one q-point with its ground state (10 atoms, 9 k-points, 934 empty bands, 150 eV screening cutoff): 12 s on 16 vCPUs (Intel Xeon).", "Our DFT code, DD-RSH-CAM single point (10 atoms, 4×4×4 k-mesh): 22 s on 16 vCPUs (Intel Xeon).", "Our DFT code, DD-RSH-CAM's screened stand-in single point with band energies (10 atoms, 4×4×4 k-mesh, bands at 1 k-point): 14 s on 16 vCPUs (AMD EPYC).", "Our DFT code, r²SCAN single point (10 atoms, 98 k-points): 10 s on 4 vCPUs (Intel Xeon).", "Our DFT code, HSE06 single point with band energies (10 atoms, 4×4×4 k-mesh, bands at 1 k-point): 15 s on 16 vCPUs (Intel Xeon).", "Our DFT code, r²SCAN single point with band energies (10 atoms, 6×6×6 k-mesh, bands at 4 k-points): 16 s on 4 vCPUs (Intel Xeon).", "Our DFT code, r²SCAN DFPT Γ-point phonons, permittivity and Born charges with their ground state (10 atoms, 98 k-points, further k-points of its own for the field's response): 22 s on 16 vCPUs (Intel Xeon).", "pydefect, finite-size charge corrections, 14 runs: 2 to 3 s each on 4 vCPUs (AMD EPYC), summing to 29 s.", "Its runs, timed or not, include those on the perfect crystal, and the semilocal search for the defect's structures."]}}